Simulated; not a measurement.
{"formula": "Ti3S4", "space_group": "P6_3/m", "property": "surface energy and work function", "of": {"face": "(1 0 -1 0)", "terminations": ["S, with S at 0.20 Å and TiS at 0.38 Å beneath it as cut", "Ti, with S at 0.70 Å beneath it as cut"]}, "method": {"name": "r²SCAN on a slab", "program": "dft", "known_error": "In our r²SCAN tests, work functions were 0.2 eV too low on average and up to 0.7 (37 faces of 16 crystals), and five elements' mean surface energies within 21% of measurement; compounds' are untested."}, "notes": ["The surface stress is rough: in our test on one face of a metal, it went from 0.8 to 1.9 N/m with the mesh and the thickness.", "The cut breaks 12.4 Ti–S (2.48 to 2.51 Å) and 6.2 Ti–Ti (3.13 Å) bonds per nm², for the two new faces together.", "The slab's two sides differ, so its energy and stress are their means, and any pair of numbers is in the order of the terminations.", "The slab is bare and stoichiometric. A learned potential (PET-OMat) chose its cut and starting positions, from which r²SCAN relaxed it, with its middle held. A reconstruction may have been missed, and no other thickness was tried."], "caution": "The crystal's structure or ground state is in some doubt; see the notes after the results.", "structure": {"cell": {"a": 9.475, "c": 3.412}, "sites": [["Ti", "6h", 0.4867, 0.1337, 0.25], ["S", "2c", "1/3", "2/3", 0.25], ["S", "6h", 0.3578, 0.3091, 0.25]], "relaxed_in": "r²SCAN", "starting_structure": "a guess, made by putting other elements into another crystal's structure, and relaxing or resizing it with learned potentials", "slab": {"atoms": 28, "thickness_A": 16.4, "surface_cell": {"a": 3.41, "b": 9.48, "gamma": 90.0}}}, "values": {"mean_surface_energy_J_per_m2": 0.91, "work_function_eV": [4.71, 3.58], "mean_tensile_surface_stress_averaged_over_directions_N_per_m": 0.3, "outer_atoms_move_out_from_slab_middle_A": [{"S": -0.02}, {"Ti": -0.28}]}, "ground_state": {"method": "r²SCAN", "program": "dft", "energy_above_hull_meV_per_atom": 0, "magnetic_order": "none"}, "notes_on_the_results": {"notes": ["The remaining notes are on the crystal's structure and ground state.", "Only estimates put some other structures of this formula higher, so one may still be lower. They rest partly on a stored DFT result in the DFT code's r²SCAN+rVV10, shifted by a fit to the scale of the DFT code's r²SCAN, and partly on a structure that a learned potential relaxed, and DFT didn't."]}, "run_times": {"this_property": ["The learned potential PET-OMat, first guess at the structure, which DFT may not use (14 atoms): 9 s on 4 vCPUs (AMD EPYC).", "The learned potential PET-OMat, screening and relaxations of candidate slabs, 3 runs (at most 112 atoms): from 49 s (1 face) to 3.9 min (13 faces) on 16 vCPUs (Intel Xeon), summing to 5.7 min.", "r²SCAN relaxation in a fixed cell, 3 runs (cell with vacuum): from 45 s (42 atoms, 33 k-points, 6 steps) to 97 s (70 atoms, 12 k-points, 5 steps) on 16 vCPUs (AMD EPYC), summing to 3.4 min.", "r²SCAN single point, 6 runs: from 22 s (14 atoms, 768 k-points) to 1.9 min (70 atoms, 24 k-points, cell with vacuum) on 16 vCPUs (AMD EPYC), summing to 5.0 min.", "Together these used 3.8 vCPU-hours.", "These runs were for 3 cuts of its faces together."]}}